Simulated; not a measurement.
{"material": "amorphous SiO₂/largely crystalline HfO₂ with an oxide layer of 75% Sn and 25% Mo", "family": "dipole layers between amorphous silica and largely crystalline hafnia", "design": {"dopant": "Sn", "codopant": "Mo", "share": 25}, "added_cations_1e14_per_cm2": {"Mo": 1.81, "Sn": 5.44}, "method": "Learned potentials made this structure. NEP89 quenched the two films, and PET-MAD relaxed them, and then, with every mass set to 25 u, melted the middle of the stack at 5000 K, held it at 3200 K for 4.5 ps, cooled it to 1400 K in 9 ps and then to 100 K, and relaxed it. r²SCAN at 500 eV (PAW, Γ point, dipole correction) then relaxed it for up to 12 steps, towards 0.12 eV/Å. Atoms tagged 0 stayed where the potentials put them, and those tagged 2 moved as one body. The undoped stacks' and crystalline oxides' values were calculated beforehand in the DFT code, with the same PAW files. A threshold shift is the vacuum step of a blank, which is the same stack with a layer of HfO₂, less this stack's.", "check_against_measurements": "This method missed its check: for six elements, differences between mean shifts were 0.32 V off, where 0.25 was allowed and predicting no change gives 0.44. That supports a large change's direction, and not its size. The other quantities are unchecked. No measured shift was compared for Mo. No measured shift was compared for Sn.", "limits": "There is no silicon channel, gate metal or fixed charge, and the layer was put at the interface by hand. The potentials have no explicit long-range electrostatics. PET-MAD's energies favour large dipoles more than r²SCAN's do, so it probably exaggerates differences between layers. The slab's free faces can set its gap. The melt's height is fixed by an assumed volume for each oxide, which the added thickness mostly repeats.", "note": "This is one small glass. Its step scatters from glass to glass by 0.6 to 1.2 V, depending on the layer, so only the mean of many is a prediction. A state's shares are as the DFT code divides it among the atoms, and another division would give other shares.", "zero_of_the_shifts": "The blank only adds HfO₂ to HfO₂, which should shift nothing, yet its vacuum step lies 0.26 ± 0.05 V from that of the stack with no layer, for an unknown cause. So the zero of these shifts is unsure by about that much, and those from the blank were mostly more negative than the measured ones. This layer's mean shift is negative from the blank and positive from the stack with no layer, so the calculation doesn't show which way it moves a threshold.", "threshold_shift_of_all_cells_V": {"mean": -0.128, "standard_error": 0.074, "cells": 120, "mean_from_the_stack_with_no_layer": 0.146}, "left_out_of_the_mean_because": "the gap was under 0.2 eV", "r2SCAN": {"vacuum_step_hafnia_less_silica_eV": -0.736, "slab_gap_eV": 0.08, "highest_filled_state_shares": {"O": 0.95, "Si": 0.0, "Hf": 0.05, "Sn": 0.0, "Mo": 0.0}, "lowest_empty_state_shares": {"O": 0.96, "Si": 0.0, "Hf": 0.02, "Sn": 0.0, "Mo": 0.02}, "threshold_shift_V": -0.757, "largest_force_left_eV_per_angstrom": 1.107, "dopants": {"Mo": {"effective_coordination_number": 4.12, "oxygen_bond_angstrom": 1.814, "share_of_its_oxygens_on_Si": 0.0, "share_of_its_oxygens_on_Hf": 0.6}, "Sn": {"effective_coordination_number": 4.13, "oxygen_bond_angstrom": 2.02, "share_of_its_oxygens_on_Si": 0.33, "share_of_its_oxygens_on_Hf": 0.57}}, "Si_O_Si_bridges": 44, "oxygens_on_one_Si": 8, "O_O_bonds": 0}, "structure_from_the_learned_potentials": {"cell_angstrom": [10.5, 10.5, 30.0], "elements": "O Si Si O O Si Si O O Si O O Si O O O O O Si O O O O O O O O O Si O O Si O O O Si Si O O O Si O O O Si O O Si O O Si Si Si O Si O O O O Si O O Si Si Si O Si Si O O O O Hf Hf O Hf Hf O O O Hf Hf O O O O O O O O O O Hf O O O Hf Hf Hf O O O O O O Hf O Hf O O O O O O O O O Hf Hf Hf O O O Hf O O O Hf O O Hf Hf Hf O O Hf O O Hf O O Hf O Hf O O O O O O O O O O O Sn Sn O Sn Mo O Sn O O O O Sn O Mo Sn", "tags": "10001011111010010011000010101010111011110000100001011100011010100010011012111211221212221212222112122111222112121122222121111112121121222211112211111111111111111111111111", "positions_angstrom": [[0.0, 0.094, 10.114], [2.773, 7.508, 6.221], [5.548, 6.995, 7.025], [3.584, 1.217, 7.966], [2.77, 1.609, 10.548], [3.217, 6.475, 8.732], [0.073, 4.9, 10.688], [10.42, 4.764, 16.296], [4.491, 10.207, 10.034], [4.755, 9.817, 11.608], [8.314, 2.522, 9.296], [2.497, 7.604, 7.821], [2.646, 1.361, 12.164], [8.548, 8.969, 6.063], [0.393, 4.509, 6.8], [0.355, 8.958, 12.247], [6.854, 7.806, 7.537], [10.115, 5.268, 9.163], [3.991, 1.179, 9.54], [4.582, 8.254, 11.886], [9.142, 8.653, 8.634], [6.147, 5.694, 6.264], [2.276, 0.732, 5.834], [8.913, 0.657, 7.6], [1.562, 4.252, 10.806], [10.33, 0.14, 5.456], [1.065, 0.922, 12.456], [8.212, 4.478, 7.507], [10.458, 10.454, 11.742], [4.796, 1.503, 5.684], [9.384, 3.948, 11.249], [2.027, 4.667, 6.754], [2.861, 6.584, 10.281], [8.934, 0.214, 12.176], [5.218, 2.182, 9.9], [0.05, 9.358, 9.054], [5.432, 3.782, 9.729], [3.138, 2.568, 13.114], [6.231, 10.298, 12.11], [3.615, 0.089, 12.485], [6.69, 4.342, 6.964], [7.545, 0.778, 5.34], [4.416, 7.71, 6.069], [2.776, 3.269, 6.344], [7.508, 0.575, 11.513], [5.593, 3.934, 8.107], [2.401, 5.958, 5.786], [9.656, 5.201, 7.615], [9.346, 6.672, 7.004], [7.427, 2.18, 11.732], [8.824, 0.057, 6.068], [2.886, 5.172, 11.125], [10.271, 7.704, 11.346], [0.552, 8.094, 9.943], [1.202, 10.078, 6.161], [2.55, 5.073, 8.242], [4.798, 6.534, 8.386], [0.278, 6.201, 11.638], [4.191, 4.445, 10.491], [6.364, 1.635, 6.097], [6.799, 4.316, 10.434], [6.475, 1.238, 7.679], [8.021, 3.279, 10.71], [3.366, 1.736, 6.451], [7.773, 1.135, 8.662], [0.888, 9.844, 7.752], [8.894, 5.396, 15.928], [8.456, 7.984, 7.329], [6.737, 3.186, 5.852], [8.134, 3.907, 16.301], [7.506, 0.176, 9.923], [1.851, 8.677, 5.568], [6.663, 0.204, 19.221], [4.616, 2.086, 24.234], [7.338, 1.013, 14.601], [7.935, 3.468, 20.455], [1.164, 6.782, 20.549], [2.865, 0.937, 24.658], [4.722, 6.951, 14.587], [9.876, 4.152, 21.067], [2.863, 10.003, 23.131], [6.369, 10.002, 23.129], [4.749, 6.663, 20.287], [4.616, 3.338, 22.652], [3.69, 9.22, 16.66], [6.368, 8.629, 24.599], [9.866, 8.628, 24.61], [8.127, 8.59, 22.648], [3.74, 4.974, 17.971], [2.864, 6.19, 24.66], [7.402, 1.634, 20.349], [4.616, 0.614, 22.844], [9.864, 4.748, 23.135], [8.116, 5.866, 22.84], [6.367, 0.937, 24.657], [1.902, 1.198, 15.315], [8.762, 8.307, 20.532], [4.616, 7.336, 24.231], [4.623, 8.575, 20.366], [1.108, 8.59, 22.648], [8.118, 3.34, 22.651], [2.647, 4.443, 15.524], [9.895, 6.814, 21.254], [9.159, 3.179, 18.853], [1.115, 0.617, 22.842], [2.863, 4.749, 23.138], [4.615, 5.864, 22.845], [1.2, 3.584, 20.366], [6.339, 4.548, 21.047], [6.368, 3.378, 24.606], [2.568, 5.112, 21.031], [8.118, 0.617, 22.839], [5.919, 6.343, 17.108], [0.919, 5.374, 19.102], [1.115, 3.339, 22.655], [2.862, 8.629, 24.599], [6.366, 6.188, 24.658], [8.118, 2.084, 24.233], [6.366, 4.75, 23.134], [7.183, 7.684, 17.884], [4.617, 8.589, 22.648], [2.791, 7.872, 19.167], [7.646, 6.952, 19.628], [4.638, 4.727, 19.838], [1.366, 3.038, 17.784], [7.353, 9.157, 16.183], [5.236, 3.877, 15.42], [8.118, 7.336, 24.23], [4.19, 2.022, 16.83], [9.862, 3.376, 24.609], [9.894, 2.905, 17.176], [1.103, 10.149, 20.265], [1.112, 7.337, 24.232], [8.191, 9.385, 18.806], [9.863, 6.184, 24.66], [9.866, 9.998, 23.133], [9.866, 0.933, 24.66], [1.114, 5.865, 22.844], [3.116, 1.589, 18.556], [2.896, 9.694, 21.037], [7.106, 1.217, 17.266], [4.45, 5.715, 16.09], [2.866, 3.379, 24.61], [1.115, 2.083, 24.237], [9.776, 10.092, 21.095], [3.01, 5.641, 12.65], [1.254, 1.625, 20.028], [2.14, 8.587, 14.154], [0.324, 8.367, 19.558], [4.708, 0.75, 19.229], [8.692, 7.666, 11.629], [5.608, 8.849, 18.634], [9.662, 1.051, 16.551], [8.732, 5.797, 14.37], [8.63, 6.628, 16.888], [6.246, 2.994, 16.92], [3.429, 7.465, 13.274], [0.837, 8.942, 16.61], [1.776, 4.991, 17.303], [2.395, 8.546, 17.486], [6.181, 3.739, 18.726], [1.033, 10.0, 14.918], [3.297, 3.126, 19.818], [2.038, 10.329, 18.419], [9.566, 9.848, 14.653], [2.514, 6.801, 16.651], [3.323, 2.641, 15.115], [6.362, 9.597, 20.988], [8.214, 0.137, 15.759], [7.774, 7.418, 13.52]]}, "structure_after_r2SCAN": {"cell_angstrom": [10.5, 10.5, 30.0], "elements": "O Si Si O O Si Si O O Si O O Si O O O O O Si O O O O O O O O O Si O O Si O O O Si Si O O O Si O O O Si O O Si O O Si Si Si O Si O O O O Si O O Si Si Si O Si Si O O O O Hf Hf O Hf Hf O O O Hf Hf O O O O O O O O O O Hf O O O Hf Hf Hf O O O O O O Hf O Hf O O O O O O O O O Hf Hf Hf O O O Hf O O O Hf O O Hf Hf Hf O O Hf O O Hf O O Hf O Hf O O O O O O O O O O O Sn Sn O Sn Mo O Sn O O O O Sn O Mo Sn", "tags": "10001011111010010011000010101010111011110000100001011100011010100010011012111211221212221212222112122111222112121122222121111112121121222211112211111111111111111111111111", "positions_angstrom": [[0.004, 0.083, 10.117], [2.773, 7.508, 6.221], [5.548, 6.995, 7.025], [3.584, 1.217, 7.966], [2.793, 1.519, 10.545], [3.217, 6.475, 8.732], [0.089, 4.864, 10.671], [10.616, 4.365, 16.244], [4.508, 10.131, 9.999], [4.779, 9.708, 11.563], [8.319, 2.512, 9.303], [2.497, 7.604, 7.821], [2.66, 1.212, 12.14], [8.548, 8.969, 6.063], [0.393, 4.509, 6.8], [0.41, 8.921, 12.211], [6.854, 7.806, 7.537], [10.115, 5.268, 9.163], [4.014, 1.12, 9.526], [4.702, 8.131, 11.874], [9.142, 8.653, 8.634], [6.147, 5.694, 6.264], [2.276, 0.732, 5.834], [8.913, 0.657, 7.6], [1.565, 4.186, 10.774], [10.33, 0.14, 5.456], [1.067, 0.876, 12.454], [8.212, 4.478, 7.507], [10.463, 10.411, 11.736], [4.796, 1.503, 5.684], [9.386, 3.94, 11.252], [2.027, 4.667, 6.754], [2.874, 6.544, 10.291], [8.937, 0.125, 12.186], [5.238, 2.126, 9.895], [0.05, 9.358, 9.054], [5.437, 3.73, 9.719], [3.245, 2.354, 13.125], [6.216, 10.272, 12.084], [3.561, -0.122, 12.432], [6.69, 4.342, 6.964], [7.545, 0.778, 5.34], [4.416, 7.71, 6.069], [2.776, 3.269, 6.344], [7.518, 0.529, 11.514], [5.593, 3.934, 8.107], [2.401, 5.958, 5.786], [9.656, 5.201, 7.615], [9.346, 6.672, 7.004], [7.476, 2.134, 11.758], [8.824, 0.057, 6.068], [2.889, 5.105, 11.094], [10.34, 7.658, 11.309], [0.58, 8.078, 9.905], [1.202, 10.078, 6.161], [2.55, 5.073, 8.242], [4.798, 6.534, 8.386], [0.36, 6.164, 11.611], [4.183, 4.38, 10.455], [6.364, 1.635, 6.097], [6.791, 4.262, 10.454], [6.475, 1.238, 7.679], [8.028, 3.248, 10.725], [3.366, 1.736, 6.451], [7.773, 1.135, 8.662], [0.888, 9.844, 7.752], [9.117, 4.997, 15.802], [8.456, 7.984, 7.329], [6.737, 3.186, 5.852], [8.34, 3.506, 16.174], [7.525, 0.164, 9.919], [1.851, 8.677, 5.568], [6.851, -0.18, 19.038], [4.823, 1.527, 24.155], [7.369, 0.613, 14.535], [8.122, 2.99, 20.358], [1.435, 6.303, 20.575], [3.072, 0.378, 24.579], [4.77, 6.696, 14.64], [10.07, 3.711, 20.96], [3.07, 9.444, 23.052], [6.575, 9.443, 23.05], [4.849, 6.267, 20.131], [4.823, 2.78, 22.573], [3.716, 8.817, 16.588], [6.575, 8.07, 24.52], [10.073, 8.069, 24.531], [8.334, 8.032, 22.568], [3.921, 4.574, 17.924], [3.071, 5.631, 24.58], [7.6, 1.152, 20.242], [4.823, 0.055, 22.764], [10.07, 4.189, 23.056], [8.322, 5.308, 22.76], [6.574, 0.378, 24.578], [1.995, 0.848, 15.316], [8.564, 7.874, 20.505], [4.822, 6.777, 24.152], [4.82, 8.228, 20.301], [1.315, 8.031, 22.568], [8.325, 2.782, 22.571], [2.807, 4.045, 15.524], [10.079, 6.57, 20.868], [9.283, 2.702, 18.712], [1.322, 0.059, 22.763], [3.069, 4.191, 23.058], [4.821, 5.305, 22.765], [1.401, 3.135, 20.279], [6.521, 4.102, 20.946], [6.574, 2.819, 24.526], [2.806, 4.627, 20.961], [8.325, 0.058, 22.76], [6.144, 5.787, 16.95], [1.14, 4.949, 19.088], [1.322, 2.78, 22.576], [3.068, 8.071, 24.52], [6.572, 5.63, 24.579], [8.325, 1.525, 24.154], [6.572, 4.192, 23.055], [7.316, 7.19, 17.703], [4.824, 8.03, 22.568], [3.03, 7.313, 19.2], [7.682, 6.445, 19.48], [4.797, 4.243, 19.786], [1.531, 2.623, 17.804], [7.424, 8.764, 16.129], [5.38, 3.474, 15.316], [8.324, 6.777, 24.151], [4.369, 1.594, 16.774], [10.068, 2.817, 24.53], [10.084, 2.479, 17.063], [1.331, 9.771, 20.279], [1.319, 6.778, 24.153], [8.342, 8.911, 18.728], [10.069, 5.626, 24.581], [10.073, 9.439, 23.054], [10.072, 0.374, 24.581], [1.32, 5.306, 22.765], [3.372, 1.143, 18.49], [3.119, 9.257, 20.982], [7.231, 0.83, 17.187], [4.567, 5.31, 16.008], [3.072, 2.82, 24.531], [1.322, 1.524, 24.158], [10.021, 9.375, 20.936], [3.058, 5.513, 12.635], [1.432, 1.19, 19.988], [2.162, 8.283, 14.098], [1.131, 7.883, 19.293], [4.878, 0.193, 19.271], [8.762, 7.58, 11.613], [5.776, 8.389, 18.518], [9.774, 0.653, 16.374], [8.964, 5.432, 14.257], [8.837, 6.23, 16.77], [6.476, 2.677, 16.804], [3.579, 7.306, 13.255], [0.935, 8.611, 16.569], [1.934, 4.572, 17.285], [2.446, 8.161, 17.451], [6.343, 3.266, 18.658], [1.065, 9.692, 14.867], [3.528, 2.639, 19.777], [2.282, 9.905, 18.428], [9.611, 9.402, 14.575], [2.598, 6.414, 16.683], [3.475, 2.244, 15.09], [6.666, 9.026, 20.874], [8.275, -0.263, 15.662], [7.94, 7.074, 13.471]]}, "run_times": ["melt and quench of 2 cells with the learned potential PET-MAD, 64 runs (170 atoms): 3,435 to 5,877 s each on 4 vCPUs (AMD EPYC, Intel Xeon).", "r²SCAN relaxation, 128 runs (170 atoms): 149 to 1,060 s each on 16 vCPUs (AMD EPYC, Intel Xeon).", "HSE06 single point, 3 runs (170 atoms): 478 to 799 s each on 16 vCPUs (AMD EPYC, Intel Xeon)."]}